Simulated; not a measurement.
{"formula": "Y6PtAg5", "space_group": "Cmmm", "property": "electric field gradients and quadrupole couplings", "method": {"name": "r²SCAN", "program": "dft", "known_error": "These runs use's own PAW data, which differ from the ground state's."}, "notes": ["The gradients are for atoms at rest. Vzz is the tensor's principal value of largest size. A site's number counts its element's sites in the structure's order.", "Spin–orbit coupling is left out, which can move the gradients at and beside Pt. In our tests it moved some heavy elements' by next to nothing, and Bi's in Bi₂Se₃ by over half.", "We haven't compared a gradient at Pt with measurement, so the known error doesn't cover it."], "caution": "Some of these results are doubtful; see the notes after them.", "values": {"sites": {"Y1": {"Vzz_1e21_V_per_m2": 2.28, "asymmetry": 0.66}, "Y2": {"Vzz_1e21_V_per_m2": 1.2, "asymmetry": 0.81}, "Pt": {"Vzz_1e21_V_per_m2": 1.73, "asymmetry": 0.7, "Vzz_axis": "along b"}, "Ag1": {"Vzz_1e21_V_per_m2": -2.24, "asymmetry": 0.84}, "Ag2": {"Vzz_1e21_V_per_m2": -0.49, "asymmetry": 0.64}, "Ag3": {"Vzz_1e21_V_per_m2": 1.02, "asymmetry": 0.12}}}, "structure": {"cell": {"a": 5.073, "b": 15.251, "c": 7.223}, "sites": [["Y", "4k", 0, 0, 0.2393], ["Y", "8n", 0, 0.3387, 0.246], ["Pt", "2b", 0.5, 0, 0], ["Ag", "2c", 0.5, 0, 0.5], ["Ag", "4i", 0, 0.1753, 0], ["Ag", "4j", 0, 0.1664, 0.5]], "relaxed_in": "r²SCAN", "starting_structure": "a calculated one from the Alexandria database"}, "ground_state": {"method": "r²SCAN", "program": "dft", "energy_above_hull_meV_per_atom": 5, "magnetic_order": "none"}, "notes_on_the_results": {"notes": ["At Pt, a coarser mesh of k-points changes the gradient by 6%.", "By Löwdin's projections in the DFT code, Pt's d orbitals hold 9.02 electrons, and dxy + dx²−y² − (dxz + dyz)/2 − dz² is +0.01, with z along the axis of Vzz. These counts move charge from anions to cations, so they compare only between sites with like neighbours, and to about 0.03 electron. A positive imbalance makes Vzz more positive, but uneven p orbitals, which aren't counted, often outweigh it.", "The gradient at Pt is what is left of large parts that cancel.", "At Y1, Y2, Ag1, Ag2 and Ag3, a coarser mesh of k-points may change the gradient by up to a quarter, or by 0.04 × 10²¹ V/m² where it is small.", "Where the asymmetry is near 1, Vzz's sign and axis say little."]}, "run_times": {"this_property": ["r²SCAN single point with electric field gradients (12 atoms, 648 k-points): 92 s on 4 vCPUs (Intel Xeon).", "r²SCAN single point with electric field gradients on a coarser k-mesh as a check (12 atoms, 320 k-points): 69 s on 4 vCPUs (Intel Xeon).", "r²SCAN single point (12 atoms, 320 k-points): 17 s on 16 vCPUs (Intel Xeon).", "Together these used 15 vCPU-minutes."]}}